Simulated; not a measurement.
{"formula": "BiNiO3", "space_group": "P-1", "property": "Raman spectrum", "method": {"name": "harmonic modes at Γ, from force constants by displacements in r²SCAN+U", "program": "The DFT code, with our own scripts for the modes and their symmetries", "known_error": "In our tests on 11 magnets with a gap, ten of them with a U, half of 62 measured Raman lines were met within 1.2%, and nine in ten within 3.8%."}, "notes": ["Only a few kinds of bond are examined in naming a mode's motion, so it may also stretch others.", "Scattering by magnons is left out.", "The vibrations are calculated without spin–orbit coupling, which can shift them with such heavy atoms.", "The remaining notes are on the crystal's structure and ground state.", "The measured crystal that matches it was made under high pressure, and may be only metastable at normal pressure.", "In our tests on oxides of divalent Mn or Ni, the gap in r²SCAN with a U was mostly too narrow, by up to 1.8 eV.", "r²SCAN+U can choose the wrong magnetic order, or give one to a crystal that really has none."], "structure": {"cell": {"a": 5.403, "b": 5.666, "c": 7.734, "alpha": 87.88, "beta": 90.04, "gamma": 88.29}, "sites": [["Bi", "2i", 0.0086, 0.4451, 0.2311], ["Bi", "2i", 0.4891, 0.9406, 0.2773], ["Ni", "1a", 0, 0, 0], ["Ni", "1b", 0, 0, 0.5], ["Ni", "1e", 0.5, 0.5, 0], ["Ni", "1h", 0.5, 0.5, 0.5], ["O", "2i", 0.1434, 0.9651, 0.7494], ["O", "2i", 0.1659, 0.672, 0.0306], ["O", "2i", 0.2151, 0.7301, 0.4128], ["O", "2i", 0.3169, 0.1658, 0.0859], ["O", "2i", 0.3281, 0.1874, 0.4565], ["O", "2i", 0.3933, 0.4219, 0.7589]], "relaxed_in": "r²SCAN+U (U = 2.4 eV on Ni)", "starting_structure": "a measured one from the Crystallography Open Database"}, "values": {"lines_allowed_by_symmetry": 24, "strongest_line_cm-1": null, "strongest_line_percent_of_area": null, "strongest_line_efficiency_1e-9_per_cm_per_sr": null, "total_efficiency_1e-9_per_cm_per_sr": null, "lines": [{"frequency_cm-1": 78, "symmetry": "Ag", "kinetic_energy_and_motion": "Bi 98%"}, {"frequency_cm-1": 86, "symmetry": "Ag", "kinetic_energy_and_motion": "Bi 98%"}, {"frequency_cm-1": 110, "symmetry": "Ag", "kinetic_energy_and_motion": "Bi 93%"}, {"frequency_cm-1": 134, "symmetry": "Ag", "kinetic_energy_and_motion": "Bi 89%"}, {"frequency_cm-1": 141, "symmetry": "Ag", "kinetic_energy_and_motion": "Bi 93%"}, {"frequency_cm-1": 150, "symmetry": "Ag", "kinetic_energy_and_motion": "Bi 94%"}, {"frequency_cm-1": 255, "symmetry": "Ag", "kinetic_energy_and_motion": "O 98%"}, {"frequency_cm-1": 283, "symmetry": "Ag", "kinetic_energy_and_motion": "O 95%"}, {"frequency_cm-1": 302, "symmetry": "Ag", "kinetic_energy_and_motion": "O 99%; stretches Ni–O and Bi–O"}, {"frequency_cm-1": 305, "symmetry": "Ag", "kinetic_energy_and_motion": "O 96%; stretches Ni–O and Bi–O"}, {"frequency_cm-1": 328, "symmetry": "Ag", "kinetic_energy_and_motion": "O 100%"}, {"frequency_cm-1": 338, "symmetry": "Ag", "kinetic_energy_and_motion": "O 96%; stretches Ni–O and Bi–O"}, {"frequency_cm-1": 348, "symmetry": "Ag", "kinetic_energy_and_motion": "O 97%; stretches Bi–O and Ni–O"}, {"frequency_cm-1": 372, "symmetry": "Ag", "kinetic_energy_and_motion": "O 99%; stretches Bi–O"}, {"frequency_cm-1": 380, "symmetry": "Ag", "kinetic_energy_and_motion": "O 100%; stretches Ni–O"}, {"frequency_cm-1": 388, "symmetry": "Ag", "kinetic_energy_and_motion": "O 100%; stretches Ni–O"}, {"frequency_cm-1": 418, "symmetry": "Ag", "kinetic_energy_and_motion": "O 99%; stretches Bi–O"}, {"frequency_cm-1": 443, "symmetry": "Ag", "kinetic_energy_and_motion": "O 99%; stretches Bi–O and Ni–O"}, {"frequency_cm-1": 488, "symmetry": "Ag", "kinetic_energy_and_motion": "O 98%; stretches Bi–O and Ni–O"}, {"frequency_cm-1": 496, "symmetry": "Ag", "kinetic_energy_and_motion": "O 97%; stretches Bi–O"}, {"frequency_cm-1": 514, "symmetry": "Ag", "kinetic_energy_and_motion": "O 100%; stretches Bi–O and Ni–O"}, {"frequency_cm-1": 530, "symmetry": "Ag", "kinetic_energy_and_motion": "O 98%; stretches Bi–O"}, {"frequency_cm-1": 539, "symmetry": "Ag", "kinetic_energy_and_motion": "O 98%; stretches Bi–O and Ni–O"}, {"frequency_cm-1": 557, "symmetry": "Ag", "kinetic_energy_and_motion": "O 99%; stretches Ni–O and Bi–O"}], "optical_modes_by_where_symmetry_allows_them": {"Raman": "24Ag", "infrared": "33Au"}}, "ground_state": {"method": "r²SCAN+U", "program": "dft", "energy_above_hull_meV_per_atom": 26, "magnetic_order": "ferrimagnetic"}, "notes_on_the_results": {"notes": ["The lines' areas aren't calculated. The DFT code gives a magnet's only in a GGA, and in PBEsol without a U this one has no gap, or almost none.", "A separate calculation of its harmonic spectrum, by frozen waves, found no imaginary mode at its own wavevectors.", "The remaining notes are on the crystal's structure and ground state.", "Its opposed Ni moments are equal, as in an antiferromagnet, and it counts as ferrimagnetic only because no symmetry relates their sites."]}, "run_times": {"this_property": ["r²SCAN+U finite-difference Γ-point phonons with their ground state (20 atoms, 96 k-points, spin-polarised): 28 min on 16 vCPUs (Intel Xeon).", "PBEsol single point (20 atoms, 36 k-points, spin-polarised): 25 s on 4 vCPUs (Intel Xeon).", "Together these used 7.5 vCPU-hours."]}}